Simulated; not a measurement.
{"formula": "MnPtTiO6", "space_group": "P-31c", "property": "orbital make-up of the electronic states", "method": {"name": "r²SCAN+U (U = 1.7 eV on Mn and 1.4 eV on Ti), with Löwdin's projections of the states", "program": "our DFT code", "known_error": "In our tests on eleven compounds of Cr to Ni, VASP's U, which acts on other orbitals than our DFT code's, gave the d states 1 to 9 points more of the valence edge, in one made the lowest empty state another band's, and moved the d states' centre up by up to 0.4 eV and the anion's p down by up to 0.6 in the five where those were compared, while another choice of orbitals often changes a share by 10 to 60% of itself."}, "notes": ["Our DFT code projects the states on free atoms' orbitals, made orthogonal by Löwdin's method, and our own script averages over energy, so counts and shares are approximate.", "A shell's centre is the mean energy of the middle 80% of its filled states, over all its element's atoms, and its marks are the means around their 10% and 90% points. Its count includes its share of the bonds, so a formally empty shell has one too.", "What a shell has below the lowest energy that is counted, as in the 2s bands of N, O and F, is left out, so its count can be short.", "Energies are from the valence-band top, and states are counted down to −12 eV. A shell may have gaps between its marks, so its centre is a mean and needn't be a level. Weight in a distant band can pull a mark far out, and the centre too.", "The U lowers the filled states of the shell that it acts on and raises the empty ones, so these figures depend on its size.", "The shares of the highest filled and the lowest empty state are means over any states that are degenerate with them. Those within 0.3 eV can differ, since a flatter band nearby can outweigh that state.", "The rest of the states lies in shells that aren't named, such as most elements' outer s, or in no orbital, as between the atoms. Most metals' empty p shells aren't projected on, so their neighbours' counts and shares take in part of that weight.", "These states are calculated without spin–orbit coupling, which would split Pt 5d.", "The remaining notes are on the crystal's structure and ground state.", "In our tests on oxides, the gap in r²SCAN with a U missed measured ones by 0.5 eV on average, and was about as often too wide as too narrow.", "r²SCAN+U can choose the wrong magnetic order, or give one to a crystal that really has none."], "values": {"filled_shells": {"Mn 3d": {"electrons_per_atom": 4.8, "centre_eV": -4.54, "lower_mark_eV": -6.7, "upper_mark_eV": -1.7}, "Pt 5d": {"electrons_per_atom": 7.6, "centre_eV": -4.34, "lower_mark_eV": -7.0, "upper_mark_eV": -0.7}, "Ti 3d": {"electrons_per_atom": 1.9, "centre_eV": -4.07, "lower_mark_eV": -6.6, "upper_mark_eV": -1.4}, "O 2p": {"electrons_per_atom": 4.9, "centre_eV": -3.6, "lower_mark_eV": -6.7, "upper_mark_eV": -0.8}}, "shares_within_0.3_eV_of_the_valence_band_top_percent": {"O 2p": 70, "Pt 5d": 22, "Mn 3d": 4, "Ti 3d": 2, "the rest": 2}, "shares_within_0.3_eV_of_the_conduction_band_bottom_percent": {"Mn 3d": 42, "O 2p": 29, "Pt 5d": 15, "Ti 3d": 5, "the rest": 9}, "shares_of_the_highest_filled_state_percent": {"O 2p": 74, "Pt 5d": 18, "Mn 3d": 5, "Ti 3d": 2, "the rest": 1}, "shares_of_the_lowest_empty_state_percent": {"Mn 3d": 46, "O 2p": 25, "Pt 5d": 13, "Ti 3d": 8, "the rest": 7}}, "structure": {"cell": {"a": 4.892, "c": 8.624}, "sites": [["Mn", "2b", 0, 0, 0], ["Pt", "2c", "1/3", "2/3", 0.25], ["Ti", "2d", "2/3", "1/3", 0.25], ["O", "12i", 0.0103, 0.3318, 0.6227]], "relaxed_in": "r²SCAN+U (U = 1.7 eV on Mn and 1.4 eV on Ti)", "starting_structure": "a calculated one from the Alexandria database"}, "ground_state": {"method": "r²SCAN+U", "program": "our DFT code", "energy_above_hull_meV_per_atom": 102, "magnetic_order": "antiferromagnetic"}, "run_times": {"this_property": ["Our DFT code, r²SCAN+U single point with density of states (18 atoms, 108 k-points, 1,183-point k-mesh for the density of states, spin-polarised): 64 s on 16 vCPUs (Intel Xeon)."]}}